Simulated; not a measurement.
{"formula": "C4H16N10O6S", "space_group": "P-1", "property": "spin–orbit splittings at the band edges", "method": {"name": "r²SCAN with spin–orbit coupling", "program": "dft", "known_error": "In our tests on 11 semiconductors with no atom heavier than tellurium, r²SCAN's split-off energies were typically 5% under the measured ones (in Carrier and Wei, arXiv:cond-mat/0403409), while its gaps are usually too narrow, and its spin splittings have had only one test against measurement (Sakano et al., arXiv:1205.3005)."}, "notes": ["The bands, and so the gap, were made self-consistent with spin–orbit coupling, with no atom moved.", "The crystal has an inversion, which with time reversal keeps every level twofold, so no band's spins are split.", "Coordinates of k are in the reciprocal axes of the conventional cell.", "The remaining notes are on the crystal's structure and ground state.", "In a crystal of molecules, the gap in r²SCAN+rVV10 was typically 35 to 45% narrower than by G₀W₀ in our tests."], "values": {"r²SCAN_gap_without_the_coupling_eV": 4.25, "r²SCAN_gap_with_the_coupling_eV": 4.25, "valence_top_at": "zone-boundary point k = (0.5, 0, 0)", "conduction_bottom_at": "Γ", "valence_spin_splitting_meV": 0, "valence_spin_splitting_coefficient_α_eV_Å": 0, "conduction_spin_splitting_meV": 0, "conduction_spin_splitting_coefficient_α_eV_Å": 0}, "structure": {"cell": {"a": 6.034, "b": 6.184, "c": 17.756, "alpha": 100.99, "beta": 97.61, "gamma": 96.89}, "sites": [["C", "2i", 0.0062, 0.2932, 0.0806], ["C", "2i", 0.0091, 0.2141, 0.4332], ["C", "2i", 0.1978, 0.7499, 0.4736], ["C", "2i", 0.2064, 0.2578, 0.985], ["H", "2i", 0.0196, 0.1058, 0.7904], ["H", "2i", 0.0691, 0.8862, 0.6849], ["H", "2i", 0.0897, 0.3942, 0.1984], ["H", "2i", 0.0955, 0.3423, 0.6132], ["H", "2i", 0.0947, 0.8012, 0.0991], ["H", "2i", 0.1971, 0.6963, 0.8364], ["H", "2i", 0.2039, 0.2397, 0.7579], ["H", "2i", 0.2176, 0.2021, 0.3511], ["H", "2i", 0.3442, 0.7928, 0.5931], ["H", "2i", 0.3229, 0.7655, 0.2199], ["H", "2i", 0.363, 0.3131, 0.1045], ["H", "2i", 0.3363, 0.1969, 0.8857], ["H", "2i", 0.3439, 0.6833, 0.377], ["H", "2i", 0.3765, 0.9994, 0.1966], ["H", "2i", 0.5305, 0.747, 0.4649], ["H", "2i", 0.5357, 0.2515, 0.9728], ["O", "2i", 0.179, 0.1154, 0.7843], ["O", "2i", 0.2463, 0.4476, 0.7051], ["O", "2i", 0.2659, 0.8642, 0.1872], ["O", "2i", 0.3478, 0.5527, 0.2727], ["O", "2i", 0.4849, 0.7238, 0.8081], ["O", "2i", 0.4991, 0.2583, 0.3257], ["N", "2i", 0.0133, 0.7747, 0.0426], ["N", "2i", 0.0202, 0.284, 0.5562], ["N", "2i", 0.0346, 0.6819, 0.8465], ["N", "2i", 0.0546, 0.1825, 0.3609], ["N", "2i", 0.144, 0.7499, 0.9832], ["N", "2i", 0.1558, 0.2624, 0.498], ["N", "2i", 0.2096, 0.7987, 0.5518], ["N", "2i", 0.2232, 0.3036, 0.0634], ["N", "2i", 0.3724, 0.7473, 0.4355], ["N", "2i", 0.3764, 0.2517, 0.9448], ["S", "2i", 0.4697, 0.5893, 0.728]], "relaxed_in": "r²SCAN+rVV10", "starting_structure": "a measured one from the Crystallography Open Database"}, "ground_state": {"method": "r²SCAN+rVV10", "program": "dft", "energy_above_hull_meV_per_atom": 86, "magnetic_order": "none"}, "notes_on_the_results": {"notes": ["Without the coupling, neither edge is a threefold level that lies clear of the other bands, so no split-off energy is given."]}, "run_times": {"this_property": ["r²SCAN single point, 2 runs (74 atoms): 8 s (16 k-points) and 40 s (72 k-points) on 16 vCPUs (Intel Xeon).", "r²SCAN single point with band energies, 3 runs (74 atoms, 16 k-points): from 23 s (bands at 30 k-points) to 79 s (bands at 74 k-points) on 16 vCPUs (Intel Xeon), summing to 2.2 min.", "r²SCAN+SOC single point with band energies (74 atoms, 16 k-points, with a search for the band edges over many further k-points): 51 s on 16 vCPUs (Intel Xeon).", "Together these used 62 vCPU-minutes."]}}